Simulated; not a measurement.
{"formula": "MgFeP", "space_group": "P4/nmm", "property": "orbital make-up of the electronic states", "method": {"name": "r²SCAN, with Löwdin's projections of the states", "program": "our DFT code", "known_error": "In our tests on 61 crystals, our DFT code and VASP agreed within 0.05 eV on a centre and 1 point on a share nine times in ten, but another choice of orbitals often changes a share by 10 to 60% of itself, and typically moves a centre by 0.1 eV, or by 0.3 for an early metal's d and 0.7 for a metal's p."}, "notes": ["Our DFT code projects the states on free atoms' orbitals, made orthogonal by Löwdin's method, and our own script averages over energy, so counts and shares are approximate.", "A shell's centre is the mean energy of the middle 80% of its filled states, over all its element's atoms, and its marks are the means around their 10% and 90% points. Its count includes its share of the bonds, so a formally empty shell has one too.", "Energies are from the Fermi level, and states are counted down to −12 eV, or −17 for P 3p. A shell may have gaps between its marks, so its centre is a mean and needn't be a level. Weight in a distant band can pull a mark far out, and the centre too.", "Densities of states are of both spins, and are converged to about 5%, except beside narrow peaks and in dips. Those at the Fermi level are averaged over about 0.1 eV, so beside a steep edge they take in its tail.", "The rest of the states lies in shells that aren't named, such as most elements' outer s, or in no orbital, as between the atoms. Most metals' empty p shells aren't projected on, so their neighbours' counts and shares take in part of that weight.", "The remaining notes are on the crystal's structure and ground state.", "r²SCAN puts the magnetic metals Cr, Fe and Co too low in energy beside many of their compounds, so one that has been made can seem unstable, most of all where that element is among its competing phases.", "In square sheets of Fe in tetrahedra, r²SCAN gives moments that are too large, and often a gap. Real crystals with such sheets are mostly metals, with smaller moments or, as in FeSe and LiFeAs, no magnetic order.", "r²SCAN can give a metal moments that are too large, or that the real one lacks, and can choose the wrong order."], "structure": {"origin_choice": 2, "cell": {"a": 3.731, "c": 6.369}, "sites": [["Mg", "2c", 0.25, 0.25, 0.34], ["Fe", "2a", 0.75, 0.25, 0], ["P", "2c", 0.25, 0.25, 0.7498]], "relaxed_in": "r²SCAN", "starting_structure": "a calculated one from the Open Quantum Materials Database"}, "values": {"filled_shells": {"Fe 3d": {"electrons_per_atom": 6.8, "centre_eV": -3.06, "lower_mark_eV": -5.3, "upper_mark_eV": -1.0}, "P 3p": {"electrons_per_atom": 4.6, "centre_eV": -4.33, "lower_mark_eV": -6.7, "upper_mark_eV": -1.3}}, "states_at_the_fermi_level_per_eV_per_atom": 0.033, "mean_states_per_eV_per_atom_in_ranges_from_the_fermi_level": {"−1.5 to 0 eV": 0.48, "−0.3 to 0 eV": 0.17, "0 to 0.3 eV": 0.063, "0 to 1.5 eV": 0.56}, "shares_at_the_fermi_level_percent": {"Fe 3d": 87, "P 3p": 7, "the rest": 5}, "states_at_the_fermi_level_per_eV_per_atom_of_its_element": {"Fe 3d": 0.087, "P 3p": 0.007}}, "ground_state": {"method": "r²SCAN", "program": "our DFT code", "energy_above_hull_meV_per_atom": 47, "magnetic_order": "antiferromagnetic"}, "notes_on_the_results": {"notes": ["Within 1.5 eV of the Fermi level the density of states, per eV and atom and averaged over about 0.1 eV, is highest (1.07) at +0.90 eV. Within 1.5 eV of the Fermi level it is lowest (0.027) at +0.05 eV."]}, "run_times": {"this_property": ["Our DFT code, r²SCAN single point with density of states (12 atoms, 192 k-points, 1,944-point k-mesh for the density of states, spin-polarised): 13 s on 16 vCPUs (AMD EPYC)."]}}